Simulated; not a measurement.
{"formula": "C15H11N3O6", "space_group": "P-1", "property": "effective masses", "method": {"name": "r²SCAN+rVV10 without spin–orbit coupling or phonons, as the bare bands' conductivity masses, averaged over each edge's carriers at 300 K", "program": "The DFT code and BoltzTraP2 26.3.1"}, "notes": ["A carrier's mass is the harmonic mean over directions.", "The distance to the next band is the least at one k-point, among the states within 0.1 eV of the edge.", "A density-of-states mass gives the effective density of states at 300 K, and can lie under the conductivity mass where a band isn't parabolic.", "Values are capped at 50 mₑ. A heavier mass is only rough, and the interpolation's noise can make it far too light.", "Coordinates of k are in the reciprocal axes of the conventional cell.", "The remaining notes are on the crystal's structure and ground state.", "In a crystal of molecules, the gap in r²SCAN+rVV10 was typically 35 to 45% narrower than by G₀W₀ in our tests."], "structure": {"cell": {"a": 8.016, "b": 9.01, "c": 9.73, "alpha": 98.37, "beta": 93.82, "gamma": 97.32}, "sites": [["C", "2i", 0.0039, 0.4731, 0.1891], ["C", "2i", 0.013, 0.3183, 0.188], ["C", "2i", 0.0635, 0.7617, 0.7162], ["C", "2i", 0.0837, 0.4458, 0.7147], ["C", "2i", 0.1534, 0.6809, 0.6211], ["C", "2i", 0.1633, 0.5263, 0.6203], ["C", "2i", 0.2818, 0.026, 0.1129], ["C", "2i", 0.2985, 0.0525, 0.9781], ["C", "2i", 0.3063, 0.6037, 0.4516], ["C", "2i", 0.3354, 0.0919, 0.3739], ["C", "2i", 0.3492, 0.1301, 0.2296], ["C", "2i", 0.3828, 0.1913, 0.957], ["C", "2i", 0.3966, 0.2274, 0.8131], ["C", "2i", 0.4363, 0.2667, 0.2056], ["C", "2i", 0.4528, 0.2979, 0.0713], ["H", "2i", 0.0691, 0.5319, 0.1146], ["H", "2i", 0.0539, 0.8803, 0.7152], ["H", "2i", 0.0824, 0.2604, 0.1099], ["H", "2i", 0.0883, 0.326, 0.7136], ["H", "2i", 0.2447, 0.9677, 0.8908], ["H", "2i", 0.2677, 0.8297, 0.4835], ["H", "2i", 0.2927, 0.3753, 0.4848], ["H", "2i", 0.3439, 0.1464, 0.6195], ["H", "2i", 0.3838, 0.6062, 0.3646], ["H", "2i", 0.4792, 0.5953, 0.9446], ["H", "2i", 0.4925, 0.3494, 0.2939], ["O", "2i", 0.0395, 0.8919, 0.1724], ["O", "2i", 0.2305, 0.7655, 0.0851], ["O", "2i", 0.3176, 0.9552, 0.3848], ["O", "2i", 0.3335, 0.1135, 0.7149], ["O", "2i", 0.3455, 0.2012, 0.474], ["O", "2i", 0.4576, 0.3519, 0.7904], ["N", "2i", 0.1777, 0.8831, 0.1274], ["N", "2i", 0.2452, 0.7236, 0.5147], ["N", "2i", 0.2604, 0.4834, 0.5126]], "relaxed_in": "r²SCAN+rVV10", "starting_structure": "a measured one from the Crystallography Open Database"}, "values": {"electron_mass_mₑ": 46, "electron_masses_by_direction_mₑ": {"at 5° from the normal to the bc plane": 23, "at 21° from [01−1]": "over 50", "at 17° from [011]": "over 50"}, "electron_density_of_states_mass_mₑ": 12, "effective_density_of_conduction_states_at_300_K_per_cm3": 1.1e+21, "conduction_bottom_at": "zone-boundary point k = (0, 0.5, 0)", "distance_to_the_next_conduction_band_eV": 0.04, "hole_mass_mₑ": 21, "hole_masses_by_direction_mₑ": {"along c": 8.3, "at 5° from a": 41, "at 2° from the normal to the ac plane": "over 50"}, "hole_density_of_states_mass_mₑ": 11, "effective_density_of_valence_states_at_300_K_per_cm3": 9.3e+20, "valence_top_at": "zone-boundary point k = (0.5, −0.5, 0)", "distance_to_the_next_valence_band_eV": 0.09}, "ground_state": {"method": "r²SCAN+rVV10", "program": "dft", "energy_above_hull_meV_per_atom": 289, "magnetic_order": "none"}, "notes_on_the_results": {"notes": ["Electrons, whose edge lies at the zone-boundary point k = (0, 0.5, 0): 23.2 mₑ at 5° from the normal to the bc plane, 71 at 21° from [01−1] and 120 at 17° from [011], with a harmonic mean of 45.8. Their density-of-states mass, with all bands and valleys, is 12.3 mₑ. At the edge's own wavevector, the next band lies 0.15 eV higher. Among the states within 0.1 eV of the edge, that vertical distance falls to about 0.04 eV.", "Holes, whose edge lies at the zone-boundary point k = (0.5, −0.5, 0): 8.33 mₑ along c, 41.4 at 5° from a and 600 at 2° from the normal to the ac plane, with a harmonic mean of 20.6. Their density-of-states mass, with all bands and valleys, is 11.1 mₑ. At the edge's own wavevector, the next band lies 0.20 eV lower. Among the states within 0.1 eV of the edge, that vertical distance falls to about 0.09 eV.", "The remaining notes are on the crystal's structure and ground state.", "Its volume ends 6% smaller than in the measured structure from which it began. The calculation leaves out thermal and zero-point expansion."], "on_the_method": {"known_error": "We have no test on crystals of molecules or on bands as narrow as its electrons' and holes', whose masses depend strongly on the functional, and whose real carriers often hop as small polarons."}}, "run_times": {"this_property": ["r²SCAN+rVV10 single point with band energies, 5 runs (70 atoms, 18 k-points): from 21 s (bands at 1 k-point) to 3.0 min (bands at 320 k-points) on 16 vCPUs (Intel Xeon), summing to 6.2 min.", "BoltzTraP2, band interpolation and Boltzmann transport (70 atoms, 8 bands, 60 irreducible k-points): 3 s on 4 vCPUs (AMD EPYC).", "Together these used 99 vCPU-minutes."]}}